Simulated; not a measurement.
{"series": "Displacing an atom A, bonded to 4 A, in crystals A of the diamond structure, with the kick's direction fixed (random direction 1, along [0.69 1 −0.38], 54° from pointing at a bonded neighbour)", "what_changes": "the crystal", "about": "These values are gathered from the members' own records, and the series may have further members that aren't given here. A pair of members is compared in the methods that have both. The methods disagree on it if two put it in opposite orders, each by more than any stated margin, and it's otherwise too close to tell if one is within that margin. Signs are counted likewise. A percentage is null where the mean size is within the margin. Agreement between methods doesn't show that they're right.", "quantities": [{"quantity": "the threshold displacement energy for any lasting damage, in eV", "methods_and_checks": [{"for": ["C in C", "Ge in Ge"], "about": "Molecular dynamics in r²SCAN, in VASP, from rest, in cells of about 140 to 200 atoms. The damage may be among any of the crystal's elements, and not only the struck one. In tetrahedral semiconductors this method passed its check against measurements. It sets r²SCAN's least threshold for a vacancy and an interstitial, over 10 to 16 directions, against one study's least threshold for each atom, as measured by irradiation with electrons: Si in Si, 10.4 against 12.9 eV (−19%, Loferski and Rappaport, Phys. Rev. 111, 432 (1958)); Ge in Ge, 9.52 against 14.5 eV (−34%, Loferski and Rappaport, Phys. Rev. 111, 432 (1958)); C in diamond, 31.1 against 35 eV (−11%, Phys. Rev. B 14, 3690 (1976)); C in SiC (3C), 18 against 21 eV (−14%, Limoge, C. R. Physique 9, 370 (2008)); As in GaAs, 10.4 against 10 eV (+4%, Barry et al., IEEE Trans. Nucl. Sci. 37, 1726 (1990)); P in InP, 10.4 against 8 eV (+30%, Massarani and Bourgoin, Phys. Rev. B 34, 2470 (1986)); Ga in GaN, 23.7 against 19 eV (+25%, IEEE Trans. Nucl. Sci. (2002)). The median error is 19%, against a pass mark of 25%. Of the 13 pairs whose measured values differ by a factor of 1.5 or more, 11 are in the right order, against a mark of 80%, and the error in their log ratios is 32% of those ratios' size, against a mark of 50%. Our rule for an empty site was changed after InP's first results had been seen. That is 7 of the 14 atoms that were planned, and the rest were left out for their cost and their little use in chips. Indium in InP wasn't among them, as its two measurements disagree (3 to 4 eV, and 6.7), but our 10.4 eV is at least 55% over both, and with 6.7 the pairs' order would just miss its mark. Our damage may be among any element and has to last only a picosecond or less, whereas a measurement is put down to one element, and sees only defects that last far longer."}, {"for": ["Si in Si"], "about": "Molecular dynamics in r²SCAN, in VASP, from rest, in cells of about 140 to 200 atoms. The damage may be among any of the crystal's elements, and not only the struck one. In this crystal it's read from the last, warm frame, with no relaxation, so the thresholds may be too low. In tetrahedral semiconductors this method passed its check against measurements. It sets r²SCAN's least threshold for a vacancy and an interstitial, over 10 to 16 directions, against one study's least threshold for each atom, as measured by irradiation with electrons: Si in Si, 10.4 against 12.9 eV (−19%, Loferski and Rappaport, Phys. Rev. 111, 432 (1958)); Ge in Ge, 9.52 against 14.5 eV (−34%, Loferski and Rappaport, Phys. Rev. 111, 432 (1958)); C in diamond, 31.1 against 35 eV (−11%, Phys. Rev. B 14, 3690 (1976)); C in SiC (3C), 18 against 21 eV (−14%, Limoge, C. R. Physique 9, 370 (2008)); As in GaAs, 10.4 against 10 eV (+4%, Barry et al., IEEE Trans. Nucl. Sci. 37, 1726 (1990)); P in InP, 10.4 against 8 eV (+30%, Massarani and Bourgoin, Phys. Rev. B 34, 2470 (1986)); Ga in GaN, 23.7 against 19 eV (+25%, IEEE Trans. Nucl. Sci. (2002)). The median error is 19%, against a pass mark of 25%. Of the 13 pairs whose measured values differ by a factor of 1.5 or more, 11 are in the right order, against a mark of 80%, and the error in their log ratios is 32% of those ratios' size, against a mark of 50%. Our rule for an empty site was changed after InP's first results had been seen. That is 7 of the 14 atoms that were planned, and the rest were left out for their cost and their little use in chips. Indium in InP wasn't among them, as its two measurements disagree (3 to 4 eV, and 6.7), but our 10.4 eV is at least 55% over both, and with 6.7 the pairs' order would just miss its mark. Our damage may be among any element and has to last only a picosecond or less, whereas a measurement is put down to one element, and sees only defects that last far longer."}], "members": [{"member": "C in C", "r²SCAN": 44.8}, {"member": "Ge in Ge", "note": "At 27.1 eV the interstitial went so far that it ends nearer a periodic image of its vacancy than the vacancy itself.", "r²SCAN": 26.0}, {"member": "Si in Si", "r²SCAN": 11.4}]}, {"quantity": "the threshold displacement energy for a vacancy and an interstitial, in eV", "methods_and_checks": [{"for": ["C in C", "Ge in Ge"], "about": "Molecular dynamics in r²SCAN, in VASP, from rest, in cells of about 140 to 200 atoms. The damage may be among any of the crystal's elements, and not only the struck one. In tetrahedral semiconductors this method passed its check against measurements. It sets r²SCAN's least threshold for a vacancy and an interstitial, over 10 to 16 directions, against one study's least threshold for each atom, as measured by irradiation with electrons: Si in Si, 10.4 against 12.9 eV (−19%, Loferski and Rappaport, Phys. Rev. 111, 432 (1958)); Ge in Ge, 9.52 against 14.5 eV (−34%, Loferski and Rappaport, Phys. Rev. 111, 432 (1958)); C in diamond, 31.1 against 35 eV (−11%, Phys. Rev. B 14, 3690 (1976)); C in SiC (3C), 18 against 21 eV (−14%, Limoge, C. R. Physique 9, 370 (2008)); As in GaAs, 10.4 against 10 eV (+4%, Barry et al., IEEE Trans. Nucl. Sci. 37, 1726 (1990)); P in InP, 10.4 against 8 eV (+30%, Massarani and Bourgoin, Phys. Rev. B 34, 2470 (1986)); Ga in GaN, 23.7 against 19 eV (+25%, IEEE Trans. Nucl. Sci. (2002)). The median error is 19%, against a pass mark of 25%. Of the 13 pairs whose measured values differ by a factor of 1.5 or more, 11 are in the right order, against a mark of 80%, and the error in their log ratios is 32% of those ratios' size, against a mark of 50%. Our rule for an empty site was changed after InP's first results had been seen. That is 7 of the 14 atoms that were planned, and the rest were left out for their cost and their little use in chips. Indium in InP wasn't among them, as its two measurements disagree (3 to 4 eV, and 6.7), but our 10.4 eV is at least 55% over both, and with 6.7 the pairs' order would just miss its mark. Our damage may be among any element and has to last only a picosecond or less, whereas a measurement is put down to one element, and sees only defects that last far longer."}, {"for": ["Si in Si"], "about": "Molecular dynamics in r²SCAN, in VASP, from rest, in cells of about 140 to 200 atoms. The damage may be among any of the crystal's elements, and not only the struck one. In this crystal it's read from the last, warm frame, with no relaxation, so the thresholds may be too low. In tetrahedral semiconductors this method passed its check against measurements. It sets r²SCAN's least threshold for a vacancy and an interstitial, over 10 to 16 directions, against one study's least threshold for each atom, as measured by irradiation with electrons: Si in Si, 10.4 against 12.9 eV (−19%, Loferski and Rappaport, Phys. Rev. 111, 432 (1958)); Ge in Ge, 9.52 against 14.5 eV (−34%, Loferski and Rappaport, Phys. Rev. 111, 432 (1958)); C in diamond, 31.1 against 35 eV (−11%, Phys. Rev. B 14, 3690 (1976)); C in SiC (3C), 18 against 21 eV (−14%, Limoge, C. R. Physique 9, 370 (2008)); As in GaAs, 10.4 against 10 eV (+4%, Barry et al., IEEE Trans. Nucl. Sci. 37, 1726 (1990)); P in InP, 10.4 against 8 eV (+30%, Massarani and Bourgoin, Phys. Rev. B 34, 2470 (1986)); Ga in GaN, 23.7 against 19 eV (+25%, IEEE Trans. Nucl. Sci. (2002)). The median error is 19%, against a pass mark of 25%. Of the 13 pairs whose measured values differ by a factor of 1.5 or more, 11 are in the right order, against a mark of 80%, and the error in their log ratios is 32% of those ratios' size, against a mark of 50%. Our rule for an empty site was changed after InP's first results had been seen. That is 7 of the 14 atoms that were planned, and the rest were left out for their cost and their little use in chips. Indium in InP wasn't among them, as its two measurements disagree (3 to 4 eV, and 6.7), but our 10.4 eV is at least 55% over both, and with 6.7 the pairs' order would just miss its mark. Our damage may be among any element and has to last only a picosecond or less, whereas a measurement is put down to one element, and sees only defects that last far longer."}], "members": [{"member": "C in C", "r²SCAN": 44.8}, {"member": "Ge in Ge", "note": "At 27.1 eV the interstitial went so far that it ends nearer a periodic image of its vacancy than the vacancy itself.", "r²SCAN": 26.0}, {"member": "Si in Si", "r²SCAN": 11.4}]}, {"quantity": "the energy stored in the relaxed damage that the weakest damaging kick leaves, in eV", "methods_and_checks": ["Single points in VASP, without spin, on the damage that r²SCAN's molecular dynamics left, relaxed in r²SCAN. The members' damage may be of different kinds. These energies haven't been checked against measurements."], "members": [{"member": "C in C", "r²SCAN": 19.0, "PBEsol": 18.15, "RPBE": 18.48, "HSE06": 19.66}, {"member": "Ge in Ge", "note": "At 27.1 eV the interstitial went so far that it ends nearer a periodic image of its vacancy than the vacancy itself.", "r²SCAN": 6.22, "PBEsol": 4.66, "RPBE": 4.68, "HSE06": 6.42}], "agreement": {"margin": 0.2, "all methods": {"on_each_member's_sign": {"agree": 2, "disagree": 0}, "on_each_pair's_order": {"agree": 1, "disagree": 0}}, "PBEsol against r²SCAN": {"on_each_member's_sign": {"agree": 2, "disagree": 0}, "on_each_pair's_order": {"agree": 1, "disagree": 0}, "mean_difference": -1.21, "mean_absolute_difference_as_percent_of_the_mean_size": 9.6, "mean_absolute_difference_in_changes_between_members_as_percent_of_their_mean_size": 5.6}, "RPBE against r²SCAN": {"on_each_member's_sign": {"agree": 2, "disagree": 0}, "on_each_pair's_order": {"agree": 1, "disagree": 0}, "mean_difference": -1.03, "mean_absolute_difference_as_percent_of_the_mean_size": 8.2, "mean_absolute_difference_in_changes_between_members_as_percent_of_their_mean_size": 8.0}, "HSE06 against r²SCAN": {"on_each_member's_sign": {"agree": 2, "disagree": 0}, "on_each_pair's_order": {"agree": 1, "disagree": 0}, "mean_difference": 0.43, "mean_absolute_difference_as_percent_of_the_mean_size": 3.4, "mean_absolute_difference_in_changes_between_members_as_percent_of_their_mean_size": 3.6}}}]}